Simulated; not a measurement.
{"formula": "Ti3Ta2Mn3", "space_group": "Immm", "property": "optical response and colour of a metal", "method": {"name": "r²SCAN", "program": "dft", "known_error": "In our tests on 21 metals, its reflectance near 633 nm missed the measured one by 4 percentage points in the median, but by 19 to 28 in copper, TiN and AuAl₂, and in an earlier test by 38 in VN."}, "notes": ["The spectrum is that of independent particles, without local fields or spin–orbit coupling. The free electrons' damping isn't calculated, but taken as 0.1 eV. The transitions between bands are smeared by 0.1 eV, and their lifetimes, which would smooth peaks and dips, are left out.", "A reflectance is a flat surface's at normal incidence, and the colour is that of its mirror reflection in daylight. They and ε are means over polarisations. The film is free-standing and has that mean ε, and the sunlight is AM1.5G. The sphere is far smaller than the wavelength, and a value for a range is a mean over photon energy. The dip is the lowest clear local minimum from 390 to 750 nm, and its place is only rough.", "These are the figures of the magnetic order that is given, and can change much with that order. The plasma energy and colour can be far off if the moments are false.", "The lowest plasmon is taken as the first energy at which ε₁ rises through zero with an ε₂ under 2, or under 5 if that zero is sharp. The strongest peak of energy loss can lie far higher. Over 8 eV ε₁ often grazes zero, so the plasmon can be many eV wide, and another zero could have counted. Its energy hasn't been tested against measurement.", "The remaining notes are on the crystal's structure and ground state.", "r²SCAN can give a metal moments that are too large, or that the real one lacks, and can choose the wrong order."], "caution": "The crystal's structure or ground state is in some doubt; see the notes after the results.", "structure": {"cell": {"a": 3.19, "b": 4.398, "c": 17.641}, "sites": [["Ti", "2a", 0, 0, 0], ["Ti", "4j", 0.5, 0, 0.3839], ["Ta", "4i", 0, 0, 0.2471], ["Mn", "2c", 0.5, 0.5, 0], ["Mn", "4j", 0.5, 0, 0.1202]], "relaxed_in": "r²SCAN", "starting_structure": "a calculated one from the Alexandria database"}, "values": {"unscreened_plasma_energy_of_free_electrons_eV": 4.65, "least_unscreened_plasma_energy_over_polarisations_eV": 3.31, "polarisation_of_plasmon_and_onset": "along a", "lowest_plasmon_eV": 18.78, "interband_onset_eV": null, "reflectance_percent": {"450 nm": 47, "550 nm": 51, "633 nm": 54, "650 nm": 54}, "permittivity_at_633_nm": {"ε1": -0.01, "ε2": 20}, "dip_in_reflectance": {"wavelength_nm": 460, "reflectance_percent": 47}, "interband_ε2": {"0.5 eV": 71, "0.75 eV": 49, "1 eV": 34, "1.25 eV": 27, "1.5 eV": 21, "2 eV": 19, "3 eV": 18, "5 eV": 11}, "plasmonic_quality_−ε1/ε2_at_633_nm": 0.0, "colour_CIELAB": {"L*": 76, "a*": 2, "b*": 4, "C*": 4}, "sunlight_absorbed_by_an_opaque_piece_percent": 40, "daylight_through_a_10_nm_film_percent": 25, "width_of_hyperbolic_range_eV": 0.0, "absorption_of_a_small_sphere_in_water_um2_per_um3": {"400 to 700 nm": 13, "700 to 1350 nm": 5.6}, "mean_interband_ε2_from_800_to_2500_nm": 38}, "ground_state": {"method": "r²SCAN", "program": "dft", "energy_above_hull_meV_per_atom": 64, "magnetic_order": "ferrimagnetic", "kind_of_order_is_decided_in_this_method": false}, "notes_on_the_results": {"notes": ["The free electrons' plasma energy is 4.65 eV (5.8 along a, 4.5 along b and 3.3 along c). The plasmon is given for light polarised along a, where the crystal conducts best. That polarisation's ε₁ first rises through zero at 1.70 eV, but with an ε₂ of 17 that is too damped to count as a plasmon. The lowest zero that is sharp, or has little loss, is the plasmon at 18.78 eV.", "Up to 8 eV, the mean ε₂ of the transitions between bands has a local peak of 20 at 3.4 eV. For light polarised along a, the ε₂ of the transitions between bands is already over 1 at 0.3 eV, the lowest energy that is looked at, so no onset is given. A clear window, in which it stays under 1 just above the plasmon, is looked for only where the plasmon lies under 5 eV.", "At 633 nm, by axis, ε is 3.3 + 20i along a, −0.87 + 19i along b and −2.5 + 19i along c. Depending on the polarisation, it reflects 52% along a, 54% along b and 56% along c, a contrast of 4 points.", "The absorption of a small sphere of it in water has no strong, clear peak between 0.5 and 5 eV, but rises to 47 μm² per μm³ by 5 eV. The sphere's plasmon needs ε₁ near −3.5 and a small ε₂.", "From 1.71 eV to 2.10 eV, ε₁ is negative for one polarisation and positive for another, and that is the widest of several such stretches. But to count as hyperbolic it has to be larger in size than ε₂ in both, and no such range is 0.05 eV wide. Within that stretch it comes nearest at 1.96 eV, where ε is 3.3 + 20i along a, −0.87 + 19i along b and −2.5 + 19i along c.", "The remaining notes are on the crystal's structure and ground state.", "The magnetic order is undecided, since the lowest states are too close to rank with confidence."]}, "run_times": {"this_property": ["r²SCAN single point with independent-particle optics (8 atoms, 768 k-points, 384-point k-mesh for the optics, 136 bands, k·p interpolation between the k-points, spin-polarised): 72 s on 16 vCPUs (AMD EPYC)."]}}